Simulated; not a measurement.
{"film": "amorphous In–Zn oxide (In:Zn = 2:1)", "defect": "one added H", "method": "Plane-wave PAW DFT in VASP 6.6.1, with the potentials In_d, Ga_d_GW, Zn, O and H, at 450 eV, in a periodic amorphous cell of about 72 metal atoms, made self-consistent at the one k-point (¼, ¼, ¼). Each run begins with a rough one in PBEsol, which in a charged cell gives a BRMIX warning, as it starts from neutral atoms. Every run is a single point at a structure that r²SCAN relaxed in our DFT code, in a cell that a learned potential had quenched. A defect's structure is a minimum from a search about one site. It needn't be the lowest there, nor its charge the stable one. The cell has one defect for about 100 O, and a uniform background cancels any charge. Its O are matched to the perfect film's by the least movement, which also names any vacant site, and a distance from the defect is from the nearest of that site and its H. r²SCAN and LAK are meta-GGAs, and HSE06 is a screened hybrid. A shift is a core electron's binding energy, as XPS sees it, less its element's mean in the perfect cell. An initial-state shift has no hole, and is that of the depth of r²SCAN's 1s level, for the metals too. A shift with the hole comes from the cost in total energy of taking an electron from one atom's O 1s, In 3d, Ga 2p or Zn 2p shell and out of the cell, while the valence electrons relax, without spin, and the atoms and the other core electrons are held. That cost less the 1s level's depth is set against its mean over eight O, or two atoms of that metal, drawn at random from the perfect cell, and the difference is added to the initial-state shift. A defect's cell is aligned with the perfect one on the levels of the half of the atoms that lie furthest from the defect. The atoms described are any hydroxyl's O, the nearest metal to any H on metal and, where electrons are trapped, the nearby metal or pair of metals whose spheres gain most s electrons in r²SCAN. Beside an H, those must also match the metals that hold the electrons in our DFT code. If that leaves no O or no metal, the most changed one is added, which is that within 4 Å whose 1s level the defect moves most, up or down. In, Ga and Zn count as bonded to O within 2.65, 2.35 and 2.5 Å, and to H within 2.45, 2.2 and 2.25, and H to O within 1.3.", "film's_making": "The film is modelled by 8 cubic, periodic and stoichiometric cells of 168 atoms, with no surface and no hydrogen of their own. A learned potential cooled each from a melt, at 30 K/ps from 1,900 to 700 K, at no pressure. Most compositions were cooled more slowly, but those like this one then tend to crystallise. r²SCAN relaxed the cells to zero pressure, though a cube keeps a shear stress of about 1 GPa, and aged them: it put a vacancy (neutral, and +2) or a proton at each O, or a hydride beside each metal atom, relaxed, undid that and relaxed again, and kept any form that was over 0.04 eV lower with no O–O or metal–metal bond. A wider search can still find lower ones. A sputtered or ALD film isn't made so, and its structure may differ.", "known_errors": "An initial-state shift can have the wrong sign beside a defect: in our first 450 or so defects, r²SCAN's hole added 0.4 to 1.0 eV at a hydroxyl, and took 0.3 to 1.0 eV from a metal with trapped electrons, 0.2 ± 0.1 from a hydride's metal and 0.1 ± 0.2 from an O beside a vacancy. Beside a charged defect that was alone, with no free carriers, the shifts would be roughly 0.2 eV higher for each positive charge and lower for each negative one, which can be 100% of them, and that isn't added. The few drawn atoms leave the zero of the shifts with a hole unsure by about 0.04 eV, or 8% of a shift of 0.5 eV. In five defects' cells, a cutoff of 600 eV or four k-points moved r²SCAN's shifts by at most 0.01 eV, or 2% of their mean size. Between gases, such shifts were within about 5% of those of PySCF with all electrons, though each metal had only two or three gases. No larger cell was tried, and no second code has repeated a film.", "lab_check": "Against hydroxyls' measured O 1s shifts in eight crystalline hydroxides and oxyhydroxides, r²SCAN's were 14% (0.16 eV) off on average, mostly too small, which passes our bar of 25%. LAK's and HSE06's were 12% off. In amorphous InGaZnO₄, ZnGa₂O₄ and ZnAl₂O₄, seven separations of O 1s from a metal's line, less the same in that metal's own oxide, were 92% (0.23 eV) off in r²SCAN, which misses that bar, though the sources themselves scatter by 0.1 to 0.3 eV. The shifts of metal–metal bonds in GaSe and InSe had the right sign and were 33% too small, but are too few for a test. No shift at a vacancy or a hydride was checked.", "series": "XPS shifts: added H atoms in amorphous In–Zn oxide (In:Zn = 2:1)", "cell": {"name": "cell 8, site 73", "atoms_with_no_defect": "In48 Zn24 O96", "side_Å": 13.08, "film's_density_g/cm³": 6.48}, "charge": "−1", "hydrogen_is": "a hydroxyl", "atoms_within_4_Å_of_the_defect_or_described_below,_by_their_numbers_in_this_cell,_xyz_in_Å": "H 168: 0.00 0.00 0.00; O 73: -0.15 -0.10 -0.96; O 135: 0.85 -0.22 1.85; Zn 64: -0.23 -1.86 1.37; Zn 58: 0.57 1.47 -1.87; O 149: 0.92 2.45 -0.14; O 90: 0.85 -2.49 -0.05; Zn 55: -1.93 -0.20 -1.81; In 34: 2.21 1.23 1.00; O 127: -1.98 -1.30 1.87; In 28: 0.64 -2.16 -2.04; Zn 62: -2.73 0.52 1.55; O 159: -1.43 1.83 2.28; O 115: -3.22 0.36 -0.39; O 114: 3.33 0.34 -0.59; O 140: -0.80 -1.15 -3.24; In 45: -0.76 3.38 0.95; In 46: 0.19 0.87 3.56; O 107: 1.67 0.66 -3.28; Zn 61: 3.09 -0.34 -2.38; Zn 63: 2.34 -1.29 2.90; In 37: -0.29 -3.95 3.12", "about_this_form": ["A wider search in r²SCAN has since found a lower form at this site and charge.", "In r²SCAN this form's highest filled level lies over the conduction edge or within 0.3 eV of it, so in a larger cell the band may take its electrons.", "Its H is bonded as at charge +1, and metals nearby trap the two further electrons. Except in Ga-rich films with no In, such forms nearly always lie over their site's form at +1 in HSE06, even with the Fermi level at the conduction edge."], "atoms": [{"line": "O 1s of atom 73", "is": "a hydroxyl's O", "neighbours_(and_how_many_O_each_metal_has)": "Zn at 1.96 Å (4 O), Zn at 1.97 Å (4 O), In at 2.46 Å (5 O); H at 0.973 Å", "from_the_defect_Å": 0.97, "in_the_perfect_film": "Zn at 1.93 Å (4 O), Zn at 1.93 Å (4 O), Zn at 2.02 Å (4 O), In at 2.27 Å (5 O)", "moved_from_there_Å": 0.14, "initial-state_shift_in_r²SCAN_eV": 1.09, "of_which_the_change_from_the_perfect_film_eV": 1.19, "shift_with_the_hole_eV": {"r²SCAN": 1.83, "LAK": 1.95, "HSE06": 1.83}}, {"line": "In 3d of atom 37", "is": "a metal with a share of the trapped electrons", "neighbours": "O at 2.06, 2.14, 2.21 and 2.24 Å; nearest metal Zn at 2.73 Å", "from_the_defect_Å": 5.04, "in_the_perfect_film": "O at 2.02, 2.08, 2.11, 2.12 and 2.24 Å; nearest metal Zn at 2.85 Å", "moved_from_there_Å": 1.05, "s_electrons_gained_in_r²SCAN": 0.1, "initial-state_shift_in_r²SCAN_eV": 0.02, "of_which_the_change_from_the_perfect_film_eV": 0.06, "shift_with_the_hole_eV": {"r²SCAN": -0.99, "LAK": -1.12, "HSE06": -1.25}}, {"line": "Zn 2p of atom 64", "is": "a metal with a share of the trapped electrons", "neighbours": "O at 1.89, 1.90 and 2.01 Å; nearest metal In at 2.73 Å", "from_the_defect_Å": 2.32, "in_the_perfect_film": "O at 1.90, 1.91, 1.95 and 2.02 Å; nearest metal In at 3.09 Å", "moved_from_there_Å": 0.85, "s_electrons_gained_in_r²SCAN": 0.06, "initial-state_shift_in_r²SCAN_eV": 0.67, "of_which_the_change_from_the_perfect_film_eV": 1.22, "shift_with_the_hole_eV": {"r²SCAN": -0.43, "LAK": -0.59, "HSE06": -0.62}}], "other_atoms_within_4_Å": {"columns": "the atom (and its neighbours), its distance from the defect in Å, its initial-state shift in r²SCAN, and the change in that from the perfect film, in eV", "rows": ["O 135 (In2Zn2) 2.05 0.06 0.10", "Zn 58 (4 O) 2.44 0.28 0.14", "O 149 (In3Zn) 2.62 0.24 0.03", "O 90 (InZn2) 2.63 -0.33 0.43", "Zn 55 (4 O) 2.65 0.69 0.28", "In 34 (6 O) 2.72 -0.14 0.03", "O 127 (Zn4) 3.02 0.07 0.18", "In 28 (5 O) 3.04 0.42 0.30", "Zn 62 (4 O) 3.18 0.30 0.14", "O 159 (In3Zn) 3.25 0.42 -0.03", "O 115 (InZn3) 3.26 0.21 0.16", "O 114 (In3Zn) 3.40 0.17 0.03", "O 140 (In3Zn) 3.53 0.54 0.31", "In 45 (6 O) 3.60 0.05 0.03", "In 46 (6 O) 3.67 0.04 0.03", "O 107 (In2Zn2) 3.74 0.33 0.16", "Zn 61 (4 O) 3.92 0.14 0.06", "Zn 63 (4 O) 3.94 0.12 0.20"]}, "initial-state_shifts_in_r²SCAN_of_the_cell's_95_O_other_than_a_hydroxyl's": {"mean_change_from_the_perfect_film_of_the_9_within_4_Å_eV": 0.15, "greatest_eV": {"here": 0.71, "at_the_same_sites_in_the_perfect_film": 0.82}, "number_over_+0.8_eV": {"here": 0, "at_the_same_sites_in_the_perfect_film": 1}}, "rough_addition_to_the_shifts_beside_the_defect_if_it_were_alone,_with_no_background_or_free_carriers,_as_a_point_charge_in_the_film's_calculated_static_permittivity_eV": -0.19, "mean_seconds_for_one_hole_on_16_vCPUs,_with_the_last_two_starting_from_r²SCAN's_orbitals": {"the start in PBEsol": 201, "r²SCAN": 404, "LAK": 429, "HSE06": 2088}, "run_times": ["r²SCAN ground state, with core levels and field gradients, in VASP, 2 runs (168 to 169 atoms): 453 to 753 s each on 16 vCPUs (AMD EPYC, Intel Xeon).", "single points with a core hole in r²SCAN, then LAK, then HSE06, in VASP, 3 runs (169 atoms): 2,997 to 3,217 s each on 16 vCPUs (AMD EPYC, Intel Xeon).", "LAK ground state, with core levels and field gradients, in VASP (169 atoms): 690 s on 16 vCPUs (Intel Xeon).", "HSE06 ground state, with core levels and field gradients, in VASP (169 atoms): 2,186 s on 16 vCPUs (Intel Xeon)."]}